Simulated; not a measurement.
{"formula": "Na3BiPu2S6", "space_group": "C2/m", "property": "magnetic ground state among collinear orders", "method": {"name": "r²SCAN", "program": "dft", "known_error": "On compounds of Ce, Yb and the actinides in our tests, it told rightly whether a magnet has a net moment or is an antiferromagnet in 29 of 41, and gave moments to 30 of 43 that have no magnetic order."}, "notes": ["The moments are spins alone, and a site's is that within a sphere whose radius is about 0.4 of its atom's shortest bond.", "A label such as S1 counts that element's sites, in the structure's order.", "The values with spin–orbit coupling rest on a further run, with no atom moved and the spins started along c. All the others leave it out. A small change in an actinide's spin doesn't show that the coupling matters little.", "A partly filled 5f shell has several states in r²SCAN, and a calculation can end in one that is up to 0.1 eV per atom above the lowest, with another gap and another ranking of the magnetic orders.", "The moments on plutonium are the spins alone, without the orbital moment, which opposes the spin and is usually as large or larger. The real moments on plutonium, and their order, may be quite different, or they may vanish. With five 5f electrons plutonium's real moment is about 1 μB at most, and with six it is zero, so a larger spin here doesn't mean a larger real moment.", "r²SCAN puts the filled 5f levels of plutonium too high and the empty ones too low, so the real gap may be much wider than r²SCAN's.", "With spin–orbit coupling a gap in r²SCAN is usually too narrow, so it needn't be nearer the real one than the gap without."], "caution": "Some of these results are doubtful; see the notes after them.", "values": {"magnetic_order": "antiferromagnetic", "kind_of_order_is_decided_in_this_method": true, "net_moment_μB_per_formula_unit": 0.0, "site_moments_μB": {"Pu": [4.74, -4.74], "S1": [0.04, -0.04, 0.0], "S2": [0.04, -0.04, 0.0]}, "with_spin_orbit": {"sizes_of_spin_moments_μB": {"Pu": 4.56}}, "without_it_on_the_same_k_points": {"sizes_of_spin_moments_μB": {"Pu": 4.74}}}, "structure": {"cell": {"a": 7.075, "b": 12.252, "c": 7.029, "beta": 109.6}, "sites": [["Na", "2a", 0, 0, 0], ["Na", "4g", 0, 0.3364, 0], ["Bi", "2d", 0, 0.5, 0.5], ["Pu", "4h", 0, 0.167, 0.5], ["S", "4i", 0.2421, 0, 0.7332], ["S", "8j", 0.2455, 0.3322, 0.7337]], "relaxed_in": "r²SCAN", "starting_structure": "a calculated one from the Alexandria database"}, "ground_state": {"method": "r²SCAN", "program": "dft", "energy_above_hull_meV_per_atom": 0}, "notes_on_the_results": {"notes": ["By their coarse meshes of k-points, the list's energies can be several meV off.", "Spins are opposed in 1/3 of the Pu–Pu pairs at 4.08 Å.", "This is the lowest state found from 13 collinear starts. The list's distances and energies, per Pu, are from rougher runs with fewer k-points, on the structure relaxed from parallel spins. With the two compared states relaxed and with the full k-points, this state lies 12.3 meV per Pu below parallel spins. The list leaves out further states, from +2.2 up.", "In its magnetic order, a distortion shifts atoms by up to 0.02 Å, which is averaged out in the structure that is given.", "The ground state's band edges weren't searched for again with spin–orbit coupling, so its gap with that may be too wide."]}}